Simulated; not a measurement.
{"formula": "U2CmO6", "space_group": "Cc", "property": "Bader charges", "method": {"name": "r²SCAN+U (U = 1 eV on uranium), with Bader's analysis of the density", "program": "our DFT code", "known_error": "In our tests on over 100 crystals, our DFT code's and VASP's mean charges of an element differed by 0.01 e in the median, and by about 0.3 e at most, in perchlorates, where our DFT code's match a calculation with all the electrons."}, "notes": ["Sites are numbered by element in the order of the structure's list, and are given only where an element's atoms differ by 0.05 e or more.", "A Bader charge is not an oxidation state: in a salt it's usually smaller, and in an alloy it also counts how the atoms share the space.", "Our own script averages the atoms' charges, and gives any maximum of the density on a bond between two like atoms of a non-metal or metalloid to those atoms.", "The values leave out spin–orbit coupling.", "The remaining notes are on the crystal's structure and ground state.", "Nearly all the compounds of Cm from which the hull is built are copies of like elements' compounds, so a missing competing phase is likelier than usual.", "The ground state's moments on uranium are the spins alone, without the orbital moments that spin–orbit coupling brings. The real moments on uranium, and their order, may be quite different, or they may vanish.", "In our tests on UO₂, CeO₂ and CeF₃, the gap in r²SCAN+U was about 1 to 3 eV too narrow (against the measured gaps in Chen and Kaltsoyannis, J. Phys. Chem. C 126, 11426, 2022; Lukens et al., Chemical Science, 2023; and Itoh et al., Journal of Luminescence, 2009).", "With spin–orbit coupling a gap in r²SCAN+U is usually too narrow, so it needn't be nearer the real one than the gap without.", "r²SCAN+U can choose the wrong magnetic order, or give one to a crystal that really has none.", "With a U, an order of the f orbitals can distort a crystal far more than it really does."], "caution": "The crystal's structure or ground state is in some doubt; see the notes after the results.", "values": {"mean_charges_e": {"U": 2.75, "Cm": 2.17, "O": -1.28}, "charges_of_unlike_sites_e": {"U1": 2.63, "U2": 2.86, "O1": -1.26, "O2": -1.25, "O3": -1.25, "O4": -1.25, "O5": -1.33, "O6": -1.32}, "mean_basin_volumes_Å3": {"U": 15.5, "Cm": 16.6, "O": 12.5}}, "structure": {"cell": {"a": 19.622, "b": 3.907, "c": 6.81, "beta": 109.95}, "sites": [["U", "4a", 0, 0.2378, 0], ["U", "4a", 0.167, 0.2525, 0.5003], ["Cm", "4a", 0.3343, 0.2555, 0.0006], ["O", "4a", 0.05, 0.2688, 0.3832], ["O", "4a", 0.1291, 0.2217, 0.1294], ["O", "4a", 0.1979, 0.2763, 0.8657], ["O", "4a", 0.2801, 0.2385, 0.6144], ["O", "4a", 0.3792, 0.243, 0.3774], ["O", "4a", 0.4668, 0.2658, 0.1318]], "relaxed_in": "r²SCAN+U (U = 1 eV on uranium)", "starting_structure": "a guess, made by putting other elements into another crystal's structure, with its cell estimated from like compounds, by learned potentials and a fit to DFT's volumes"}, "ground_state": {"method": "r²SCAN+U", "program": "our DFT code", "energy_above_hull_meV_per_atom": 11, "magnetic_order": "ferromagnetic", "kind_of_order_is_decided_in_this_method": false}, "notes_on_the_results": {"notes": ["The remaining notes are on the crystal's structure and ground state.", "The crystal's relaxation began in space group P-3m1 with 9 atoms in the primitive cell, and didn't keep that symmetry.", "The magnetic order is undecided, since an order that lay near or below parallel spins in rougher runs has no final run on this structure."]}, "run_times": {"this_property": ["Our DFT code, r²SCAN+U single point with Bader charges (36 atoms, 100 k-points, spin-polarised): 25 min on 16 vCPUs (Intel Xeon)."]}}